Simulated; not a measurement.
{"formula": "Mn3TeO8", "space_group": "C2/m", "property": "magnetic ordering temperature, exchange couplings and magnons", "method": {"name": "r²SCAN+U+rVV10 (U = 1.7 eV on Mn) fit to collinear orders' energies, with a classical Monte Carlo", "program": "The DFT code and UppASD 6.0.2", "known_error": "On oxides and fluorides with a U it was mostly too low, and came within a quarter of the measured ordering temperature for 7 of 9 in our first test but only 1 of 11 in a second, where it gave 0.1 to 2 times the measured one, and it was far too high for a ferromagnetic iodide."}, "notes": ["These values belong to the calculated collinear order, which may well not be the real one, and another order would have others.", "The couplings are from the energies of collinear orders, with the relaxed crystal held. 25 runs were made, in cells of up to 24 atoms. The k-meshes have 72 to 150 points. The order's distortion, which is averaged out of the structure, is left out of these runs too. It lowers the calculated order, so the model can understate that order's stability and its ordering temperature.", "The model leaves out anisotropy, which can hold a collinear order against a small gain.", "The Curie–Weiss temperature is much rougher than an ordering temperature, and can have the wrong sign where couplings compete.", "A coupling's neighbours are the number of such pairs that an atom of its first site has, on average.", "With a U the couplings and magnons may still be too strong. Classical spins order too low, which can hide that in the temperature.", "An element's sites are numbered as they come in the structure.", "The values leave out spin–orbit coupling.", "The remaining notes are on the crystal's structure and ground state.", "In our tests on oxides, the gap in r²SCAN with a U missed measured ones by 0.5 eV on average, and was about as often too wide as too narrow.", "r²SCAN+U+rVV10 can choose the wrong magnetic order, or give one to a crystal that really has none."], "caution": "Some of these results are doubtful; see the notes after them.", "structure": {"cell": {"a": 9.353, "b": 5.828, "c": 4.683, "beta": 95.03}, "sites": [["Mn", "2a", 0, 0, 0], ["Mn", "4f", 0.25, 0.25, 0.5], ["Te", "2b", 0, 0.5, 0], ["O", "4i", 0.1522, 0, 0.3024], ["O", "4i", 0.3485, 0, 0.6943], ["O", "8j", 0.0906, 0.2498, 0.8194]], "relaxed_in": "r²SCAN+U+rVV10 (U = 1.7 eV on Mn)", "starting_structure": "a calculated one from the Materials Project"}, "values": {"neel_temperature_K": null, "mean_field_temperature_K": null, "curie_weiss_temperature_K": 7.8, "model_keeps_the_order": false, "magnon_bandwidth_meV": null, "mean_spins_with_what_they_induce_μB": {"Mn1": 3.0, "Mn2": 4.0}, "chief_couplings": [{"pair": "Mn2–Mn2", "distance_Å": 2.91, "neighbours": 2, "spins": "opposed", "J_meV": -16.2}, {"pair": "Mn2–Mn2", "distance_Å": 4.68, "neighbours": 2, "spins": "parallel", "J_meV": 1.0}, {"pair": "Mn2–Mn2", "distance_Å": 4.68, "neighbours": 2, "spins": "opposed", "J_meV": 0.8}, {"pair": "Mn2–Mn2", "distance_Å": 5.51, "neighbours": 4, "spins": "parallel", "J_meV": 0.5}, {"pair": "Mn2–Mn2", "distance_Å": 5.51, "neighbours": 2, "spins": "opposed", "J_meV": 0.38}, {"pair": "Mn2–Mn2", "distance_Å": 6.32, "neighbours": 2, "spins": "opposed", "J_meV": -0.5}, {"pair": "Mn1–Mn2", "distance_Å": 3.48, "neighbours": 4, "spins": "half opposed", "J_meV": -2.8}, {"pair": "Mn1–Mn2", "distance_Å": 3.75, "neighbours": 4, "spins": "half opposed", "J_meV": 12.1}, {"pair": "Mn1–Mn2", "distance_Å": 5.57, "neighbours": 4, "spins": "half opposed", "J_meV": 0.7}, {"pair": "Mn1–Mn1", "distance_Å": 5.83, "neighbours": 2, "spins": "parallel", "J_meV": 0.8}, {"pair": "Mn1–Mn1", "distance_Å": 6.96, "neighbours": 4, "spins": "parallel", "J_meV": -0.6}]}, "ground_state": {"method": "r²SCAN+U+rVV10", "program": "dft", "energy_above_hull_meV_per_atom": 1, "magnetic_order": "antiferromagnetic", "kind_of_order_is_decided_in_this_method": false}, "notes_on_the_results": {"notes": ["They are fitted to E = −Σ J e·e over pairs of unit vectors, so a positive J favours parallel spins. There are 16 couplings, out to 7.0 Å, which take in those of longer bonds. Of the couplings, 5 are too small to tell from none, and taken as none. The fit has no separate term for 3 bonds within that reach, the shortest at 6.90 Å, so their couplings are either missing or taken in by others. The fit misses the energies by 0.23 meV per spin, where those energies span 46 meV per spin.", "All of one atom's couplings add up to: Mn1 −0.78, Mn2 +35.3 meV. In such a sum each counts as positive where it favours this order. In the model, parallel spins lie 7.5 meV per spin above this order, with the structure held.", "Cooled in UppASD, the model ends in a spiral or canted state, 4.4 meV per spin below this order. That gain is 27.5% of the cooled state's energy. In that state the Mn1–Mn2 pairs at 3.75 Å that are opposed in this order have a mean cosine of +0.41, and the Mn1–Mn2 pairs at 3.75 Å that are parallel in this order have a mean cosine of +0.41.", "In a classical Monte Carlo (UppASD) the cooled state orders at 36 K, against 137 K in mean field. Since that state isn't the collinear order that was calculated, neither of its temperatures is given as a value.", "With the same couplings, quantum spins that all had one S would have mean-field and Curie–Weiss temperatures (S + 1)/S times as large as these classical ones. But the model's moments differ in size, and if the real spins do too, no such factor holds.", "The remaining notes are on the crystal's structure and ground state.", "The crystal's relaxation moved far from the starting structure.", "The crystal's strongest bonds, judged by their lengths, formed layers before its relaxation, and now form a three-dimensional network.", "The magnetic order is undecided, since the lowest states are too close to rank with confidence.", "The gap depends on the order: in r²SCAN+U+rVV10 and on the same k-points, another state, with a net moment of 3.0 μB per formula unit, has a gap that is 0.10 eV narrower.", "In its magnetic order, a distortion strains the crystal by up to 0.3%, which is averaged out in the structure that is given."]}, "run_times": {"this_property": ["r²SCAN+U+rVV10 single point, 25 runs (spin-polarised): from 6 s (12 atoms, 150 k-points) to 86 s (24 atoms, 75 k-points) on 16 vCPUs, summing to 11 min.", "UppASD, classical Heisenberg Monte Carlo temperature scan with the model's ground state (6 spins and 58 couplings per cell, supercells of some thousands of spins): 46 s on 16 vCPUs (AMD EPYC).", "Together these used 3.2 vCPU-hours."]}}